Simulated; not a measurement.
{"formula": "MgIn4Ga", "space_group": "C2/m", "property": "plasma frequency and Fermi velocity", "method": {"name": "r²SCAN", "program": "The DFT code and BoltzTraP2 26.3.1", "known_error": "In our tests on 28 metals, its plasma frequencies missed the measured ones by 13% in the median and were mostly too high, most of all in the magnets Fe and FeSn, at 1.7 and 2.6 times the measured."}, "notes": ["BoltzTraP2 interpolated the bands from 10578 irreducible k-points. The sums over the Fermi surface are at 300 K, without spin–orbit coupling. The plasma frequency is Drude's, unscreened. All electrons are taken to have one mean free path λ, which isn't calculated. Correlations that make electrons heavier are left out."], "structure": {"cell": {"a": 5.579, "b": 9.893, "c": 5.456, "beta": 108.98}, "sites": [["Mg", "2a", 0, 0, 0], ["In", "4g", 0, 0.3371, 0], ["In", "4h", 0, 0.1622, 0.5], ["Ga", "2d", 0, 0.5, 0.5]], "relaxed_in": "r²SCAN", "starting_structure": "a calculated one from the Alexandria database"}, "values": {"plasma_frequency_eV": 8.41, "rms_fermi_velocity_1e5_m_per_s": 12.7, "resistivity_times_mean_free_path_1e-16_ohm_m2": 9.35, "lowest_plasma_frequency_eV": 8.11, "highest_plasma_frequency_eV": 8.88, "resistivity_times_mean_free_path_along_best_axis_1e-16_ohm_m2": 8.6, "resistivity_times_mean_free_path_along_worst_axis_1e-16_ohm_m2": 9.81}, "ground_state": {"method": "r²SCAN", "program": "dft", "energy_above_hull_meV_per_atom": 78, "magnetic_order": "none"}, "notes_on_the_results": {"notes": ["The plasma frequency is 8.88 eV at 9° from [101], 8.21 along b and 8.11 at 11° from [10−1], with a root mean square of 8.41. On their own k-mesh, these sums have 0.40 states per eV and atom at the Fermi level.", "The resistivity times λ is 8.60 × 10⁻¹⁶ Ω m² at 7° from [101], 9.73 at 8° from [10−1] and 9.81 along b, with a harmonic mean of 9.35."]}, "run_times": {"this_property": ["r²SCAN single point with band energies (6 atoms, 288 k-points, bands at 165 k-points): 19 s on 4 vCPUs (AMD EPYC).", "r²SCAN single point with band energies, 12 runs (6 atoms, 288 k-points): from 7 s (bands at 320 k-points) to 55 s (bands at 1,875 k-points) on 16 vCPUs (AMD EPYC), summing to 4.4 min.", "BoltzTraP2, band interpolation and Boltzmann transport, 3 runs (6 atoms, 6 bands): from 10 s (424 irreducible k-points) to 20 s (1,241 irreducible k-points) on 4 vCPUs (AMD EPYC), summing to 41 s.", "BoltzTraP2, band interpolation and Boltzmann transport, 2 runs (6 atoms, 6 bands): 62 s (3,750 irreducible k-points) and 5.2 min (10,578 irreducible k-points) on 32 vCPUs (AMD EPYC).", "Together these used 4.5 vCPU-hours."]}}